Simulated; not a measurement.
{"formula": "Er2MgSe4", "space_group": "Fd-3m", "property": "self-trapping of a carrier as a small polaron", "of": {"carrier": "electron"}, "method": {"name": "r²SCAN+rVV10 supercell at one k-point, searched from several distortions in PBEsol, with the carrier's self-interaction avoided by taking its energy from an orbital of the distorted, neutral cell and its forces from a run with a twentieth of it", "program": "VASP 6.6.1, with our DFT code for the permittivities", "known_error": "In 34 cases in oxides and halides, of which only three were free holes, it agreed with measurement on whether a carrier traps itself."}, "notes": ["A starting distortion around a single atom was calculated for Er, and for no other element. The 4f shell of Er is frozen, so the electron can't go into it here. If it does in the real crystal, it is trapped more deeply.", "The remaining notes are on the crystal's structure and ground state.", "Er is calculated as trivalent, with its 4f electrons held in the core, so their moment and levels are left out. Its PAW file is pslibrary's, regenerated with an added f projector that was set by agreement with VASP.", "The gap in r²SCAN+rVV10 is typically 20 to 30% too narrow, by our tests."], "caution": "The crystal's structure or ground state is in some doubt; see the notes after the results.", "structure": {"origin_choice": 2, "cell": {"a": 11.488}, "sites": [["Er", "16c", 0, 0, 0], ["Mg", "8b", 0.375, 0.375, 0.375], ["Se", "32e", 0.2452, 0.2452, 0.2452]], "relaxed_in": "r²SCAN+rVV10", "starting_structure": "a calculated one from the Materials Project"}, "values": {"trapping_energy_eV": 0.0}, "ground_state": {"method": "r²SCAN+rVV10", "program": "our DFT code", "energy_above_hull_meV_per_atom": 4, "magnetic_order_without_4f_moments": "none"}, "notes_on_the_results": {"notes": ["The supercell has 56 atoms, and its images lie 11.5 Å apart. In that cell, at one mean-value k-point, away from Γ, VASP relaxed two starting distortions with PBEsol, in which none bound the electron, and then the likeliest of them with r²SCAN+rVV10. In r²SCAN+rVV10, at that k-point, the undistorted cell's lowest empty orbital is 76% on Er, 13% on Se and 11% on Mg, counting only what lies within spheres about the atoms, which would miss much of it if it is s-like.", "No self-trapped electron was found. From the likeliest starting structure it spread too far to count as localised in both functionals, even when the forces that it exerts on the atoms were artificially increased. So the trapping energy is given as 0. A large polaron, wider than the cell, isn't ruled out.", "The remaining notes are on the crystal's structure and ground state.", "Learned potentials relaxed some other structures of this formula and put them higher, and DFT didn't calculate them, so one may still be lower."]}, "run_times": {"this_property": ["Our DFT code, r²SCAN single point, 2 runs (14 atoms): 7 s (3×3×3 k-mesh) and 19 s (5×5×5 k-mesh) on 4 vCPUs.", "Our DFT code, r²SCAN single point with band energies, 2 runs (14 atoms, 3×3×3 k-mesh): 10 s (bands at 2 k-points) and 14 s (bands at 22 k-points) on 4 vCPUs.", "Our DFT code, r²SCAN DFPT Γ-point phonons, permittivity and Born charges with their ground state (14 atoms, 4×4×4 k-mesh, 6×6×6 k-mesh for the field's response in a reduced basis): 4.2 min on 16 vCPUs (AMD EPYC)."]}}